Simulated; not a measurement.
{"material": "amorphous SiO₂/largely crystalline HfO₂ with an oxide layer of 75% Al and 25% B", "family": "dipole layers between amorphous silica and largely crystalline hafnia", "design": {"dopant": "Al", "codopant": "B", "share": 25}, "added_cations_1e14_per_cm2": {"Al": 5.44, "B": 1.81}, "method": "Learned potentials made this structure. NEP89 quenched the two films, and PET-MAD relaxed them, and then, with every mass set to 25 u, melted the middle of the stack at 5000 K, held it at 3200 K for 4.5 ps, cooled it to 1400 K in 9 ps and then to 100 K, and relaxed it. r²SCAN at 500 eV (PAW, Γ point, dipole correction) then relaxed it for up to 12 steps, towards 0.12 eV/Å. Atoms tagged 0 stayed where the potentials put them, and those tagged 2 moved as one body. The undoped stacks' and crystalline oxides' values were calculated beforehand in the DFT code, with the same PAW files. A threshold shift is the vacuum step of a blank, which is the same stack with a layer of HfO₂, less this stack's.", "check_against_measurements": "This method missed its check: for six elements, differences between mean shifts were 0.32 V off, where 0.25 was allowed and predicting no change gives 0.44. That supports a large change's direction, and not its size. The other quantities are unchecked. Measured with Al alone, in other stacks: +40 mV for each 10¹⁴/cm² (Suarez-Segovia et al., IEEE Electron Device Letters), and +0.12 V for 0.56 nm of its oxide (Zheng et al., IEEE Transactions on Electron Devices, 2022). No measured shift was compared for B.", "limits": "There is no silicon channel, gate metal or fixed charge, and the layer was put at the interface by hand. The potentials have no explicit long-range electrostatics. PET-MAD's energies favour large dipoles more than r²SCAN's do, so it probably exaggerates differences between layers. The slab's free faces can set its gap. The melt's height is fixed by an assumed volume for each oxide, which the added thickness mostly repeats.", "note": "This is one small glass. Its step scatters from glass to glass by 0.6 to 1.2 V, depending on the layer, so only the mean of many is a prediction. A state's shares are as the DFT code divides it among the atoms, and another division would give other shares.", "zero_of_the_shifts": "The blank only adds HfO₂ to HfO₂, which should shift nothing, yet its vacuum step lies 0.26 ± 0.05 V from that of the stack with no layer, for an unknown cause. So the zero of these shifts is unsure by about that much, and those from the blank were mostly more negative than the measured ones.", "threshold_shift_of_all_cells_V": {"mean": 0.13, "standard_error": 0.077, "cells": 128, "mean_from_the_stack_with_no_layer": 0.394}, "r2SCAN": {"vacuum_step_hafnia_less_silica_eV": -1.743, "slab_gap_eV": 3.88, "highest_filled_state_shares": {"O": 0.96, "Si": 0.02, "Hf": 0.0, "Al": 0.02, "B": 0.0}, "lowest_empty_state_shares": {"O": 0.41, "Si": 0.0, "Hf": 0.58, "Al": 0.01, "B": 0.0}, "threshold_shift_V": 0.641, "largest_force_left_eV_per_angstrom": 0.104, "dopants": {"Al": {"effective_coordination_number": 4.18, "oxygen_bond_angstrom": 1.806, "share_of_its_oxygens_on_Si": 0.32, "share_of_its_oxygens_on_Hf": 0.64}, "B": {"effective_coordination_number": 2.9, "oxygen_bond_angstrom": 1.365, "share_of_its_oxygens_on_Si": 0.17, "share_of_its_oxygens_on_Hf": 0.83}}, "Si_O_Si_bridges": 43, "oxygens_on_one_Si": 10, "O_O_bonds": 0}, "structure_from_the_learned_potentials": {"cell_angstrom": [10.5, 10.5, 28.0], "elements": "O Si O Si O O Si Si O Si O Si O O O O Si O O O O Si Si O O O Si O O O O O Si O O O O Si O O O O Si O O Si Si Si O O O Si O O Si O O O O O O Si Si O O O O O Si Si Si Si O O O O O Hf O Hf O Hf O O O O Hf O O O Hf O O O Hf Hf O O O O O Hf O O O Hf O O O O O Hf Hf Hf Hf Hf Hf O O Hf O O O O Hf Hf O Hf O O Hf O Hf O O O O Hf Hf Hf O O O O Al Al O Al O O Al Al O B O O O O O O Al B O O", "tags": "11000111100000111010100001100110101010001001010000001100100111111111110012121112111122121221121111122122122212211212212221221212222211112212121111111111111111111111", "positions_angstrom": [[3.065, 2.224, 11.954], [7.459, 3.794, 10.5], [5.775, 4.204, 5.298], [0.482, 7.724, 5.942], [7.397, 4.171, 7.308], [2.58, 3.43, 9.658], [5.927, 10.08, 10.953], [1.05, 8.943, 11.684], [6.995, 3.357, 12.042], [7.151, 4.893, 5.861], [1.87, 5.605, 8.177], [2.647, 4.184, 8.187], [4.549, 8.046, 6.199], [10.038, 4.964, 7.173], [7.064, 2.668, 9.418], [6.752, 5.139, 10.054], [6.255, 6.595, 9.625], [0.224, 9.252, 5.397], [7.498, 7.638, 9.468], [6.677, 8.81, 7.312], [5.904, 1.032, 11.6], [1.114, 0.074, 5.85], [10.056, 5.0, 5.542], [2.691, 8.866, 8.103], [0.391, 0.531, 7.218], [0.617, 5.005, 11.878], [1.574, 6.078, 12.651], [0.072, 7.45, 7.517], [1.223, 1.496, 5.068], [10.215, 6.099, 9.67], [0.843, 1.712, 11.333], [8.544, 4.627, 5.037], [3.069, 9.664, 9.526], [0.797, 4.043, 5.061], [1.713, 5.652, 14.177], [3.434, 2.932, 5.353], [7.02, 10.143, 9.726], [5.918, 7.465, 6.83], [4.088, 4.281, 7.452], [10.306, 6.548, 5.059], [10.121, 1.471, 16.902], [8.363, 1.619, 7.403], [0.286, 5.98, 8.198], [9.036, 4.046, 10.668], [2.669, 10.062, 5.903], [5.87, 3.893, 13.196], [9.507, 0.617, 8.025], [7.537, 9.067, 8.658], [5.611, 6.534, 8.123], [2.092, 7.518, 5.89], [8.942, 9.605, 8.13], [4.738, 3.371, 6.255], [8.784, 1.246, 11.905], [9.81, 1.284, 9.434], [7.131, 2.637, 7.793], [1.788, 3.089, 7.315], [6.651, 4.612, 14.375], [5.706, 2.26, 7.026], [6.842, 6.506, 5.893], [1.392, 9.891, 13.005], [4.585, 9.653, 10.072], [9.964, 0.847, 10.951], [4.52, 6.449, 12.177], [5.187, 6.968, 10.776], [2.935, 6.354, 11.874], [2.224, 8.826, 10.632], [6.374, 9.167, 12.214], [2.598, 0.746, 9.585], [2.346, 2.065, 10.527], [9.759, 5.448, 11.082], [1.808, 2.898, 5.677], [3.081, 8.616, 6.537], [0.546, 3.173, 14.376], [2.001, 9.049, 22.959], [9.281, 2.744, 19.074], [5.502, 9.046, 22.954], [5.275, 7.93, 18.395], [0.611, 7.004, 18.968], [6.255, 6.003, 16.822], [3.752, 2.649, 22.521], [7.326, 3.72, 17.823], [3.716, 1.364, 18.774], [0.711, 4.864, 16.884], [9.658, 6.14, 14.532], [3.754, 4.119, 21.13], [7.254, 4.117, 21.139], [5.339, 4.3, 17.535], [2.01, 6.606, 22.903], [2.388, 7.628, 18.78], [0.251, 4.122, 21.142], [7.251, 2.644, 22.525], [3.578, 5.316, 17.785], [5.526, 0.21, 19.3], [9.001, 6.605, 22.91], [5.813, 9.69, 17.442], [0.326, 1.408, 18.742], [4.639, 2.899, 16.369], [7.534, 7.556, 14.246], [1.518, 5.198, 19.356], [2.005, 3.797, 22.951], [7.256, 1.392, 20.939], [4.891, 1.282, 15.254], [3.76, 6.647, 20.944], [0.244, 1.396, 20.944], [8.642, 6.27, 17.172], [5.504, 5.236, 21.427], [0.249, 9.367, 21.145], [7.255, 6.645, 20.948], [7.697, 1.518, 14.325], [3.75, 9.367, 21.138], [9.0, 3.796, 22.959], [9.268, 4.353, 17.811], [7.764, 5.875, 15.36], [3.753, 7.898, 22.531], [1.743, 1.792, 13.419], [0.251, 7.9, 22.538], [9.002, 5.237, 21.434], [1.982, 0.298, 19.292], [5.503, 1.353, 22.891], [7.252, 7.897, 22.535], [3.751, 1.392, 20.939], [9.01, 0.082, 19.176], [7.254, 9.364, 21.14], [5.503, 6.603, 22.904], [9.367, 2.072, 15.183], [0.25, 2.649, 22.529], [5.555, 5.58, 19.318], [5.503, 10.481, 21.422], [0.254, 6.648, 20.953], [9.0, 9.048, 22.963], [2.0, 10.484, 21.427], [5.499, 3.795, 22.951], [7.149, 6.751, 18.592], [4.152, 0.316, 17.125], [6.956, 0.874, 17.207], [9.021, 5.658, 19.375], [2.0, 1.357, 22.895], [9.0, 10.484, 21.428], [7.171, 1.908, 18.853], [2.005, 5.238, 21.428], [9.043, 4.024, 15.756], [8.998, 1.354, 22.902], [2.063, 2.664, 18.288], [5.264, 2.761, 18.973], [6.07, 8.536, 13.825], [0.353, 4.891, 15.035], [5.344, 2.472, 13.704], [9.189, 7.419, 13.373], [3.065, 1.154, 14.644], [8.839, 6.448, 11.933], [2.087, 4.403, 17.925], [3.976, 6.789, 18.959], [7.669, 8.789, 18.222], [0.179, 9.95, 13.776], [4.841, 7.347, 13.454], [0.709, 7.503, 12.368], [9.753, 9.025, 13.858], [10.289, 9.732, 11.028], [0.101, 0.717, 14.26], [5.696, 9.682, 15.249], [7.213, 1.562, 12.616], [8.906, 9.321, 18.565], [4.906, 4.88, 12.413], [10.013, 8.575, 18.421]]}, "structure_after_r2SCAN": {"cell_angstrom": [10.5, 10.5, 28.0], "elements": "O Si O Si O O Si Si O Si O Si O O O O Si O O O O Si Si O O O Si O O O O O Si O O O O Si O O O O Si O O Si Si Si O O O Si O O Si O O O O O O Si Si O O O O O Si Si Si Si O O O O O Hf O Hf O Hf O O O O Hf O O O Hf O O O Hf Hf O O O O O Hf O O O Hf O O O O O Hf Hf Hf Hf Hf Hf O O Hf O O O O Hf Hf O Hf O O Hf O Hf O O O O Hf Hf Hf O O O O Al Al O Al O O Al Al O B O O O O O O Al B O O", "tags": "11000111100000111010100001100110101010001001010000001100100111111111110012121112111122121221121111122122122212211212212221221212222211112212121111111111111111111111", "positions_angstrom": [[3.072, 2.189, 11.928], [7.457, 3.803, 10.478], [5.775, 4.204, 5.298], [0.482, 7.724, 5.942], [7.397, 4.171, 7.308], [2.577, 3.439, 9.659], [5.908, 10.106, 10.913], [1.029, 8.963, 11.665], [6.975, 3.39, 12.018], [7.151, 4.893, 5.861], [1.87, 5.605, 8.177], [2.647, 4.184, 8.187], [4.549, 8.046, 6.199], [10.038, 4.964, 7.173], [7.048, 2.669, 9.414], [6.77, 5.155, 10.04], [6.261, 6.604, 9.614], [0.224, 9.252, 5.397], [7.502, 7.647, 9.47], [6.677, 8.81, 7.312], [5.874, 1.06, 11.552], [1.114, 0.074, 5.85], [10.056, 5.0, 5.542], [2.691, 8.866, 8.103], [0.391, 0.531, 7.218], [0.614, 5.013, 11.842], [1.564, 6.099, 12.597], [0.072, 7.45, 7.517], [1.223, 1.496, 5.068], [10.191, 6.1, 9.656], [0.836, 1.72, 11.317], [8.544, 4.627, 5.037], [3.055, 9.676, 9.508], [0.797, 4.043, 5.061], [1.743, 5.664, 14.115], [3.434, 2.932, 5.353], [7.008, 10.162, 9.698], [5.918, 7.465, 6.83], [4.088, 4.281, 7.452], [10.306, 6.548, 5.059], [10.103, 1.557, 16.803], [8.363, 1.619, 7.403], [0.286, 5.98, 8.198], [9.039, 4.022, 10.651], [2.669, 10.062, 5.903], [5.825, 3.928, 13.145], [9.507, 0.617, 8.025], [7.537, 9.067, 8.658], [5.611, 6.534, 8.123], [2.092, 7.518, 5.89], [8.942, 9.605, 8.13], [4.738, 3.371, 6.255], [8.762, 1.284, 11.886], [9.81, 1.299, 9.425], [7.131, 2.637, 7.793], [1.788, 3.089, 7.315], [6.58, 4.643, 14.345], [5.706, 2.26, 7.026], [6.842, 6.506, 5.893], [1.395, 9.889, 12.993], [4.571, 9.661, 10.046], [9.948, 0.874, 10.943], [4.495, 6.48, 12.132], [5.181, 6.989, 10.744], [2.912, 6.413, 11.812], [2.202, 8.857, 10.618], [6.363, 9.195, 12.166], [2.582, 0.756, 9.557], [2.336, 2.066, 10.506], [9.745, 5.433, 11.054], [1.808, 2.898, 5.677], [3.081, 8.616, 6.537], [0.557, 3.183, 14.291], [2.031, 9.14, 22.818], [9.318, 2.82, 18.972], [5.532, 9.138, 22.814], [5.3, 7.99, 18.299], [0.626, 7.074, 18.81], [6.287, 6.073, 16.71], [3.782, 2.74, 22.38], [7.352, 3.77, 17.687], [3.75, 1.459, 18.628], [0.722, 4.903, 16.763], [9.688, 6.17, 14.442], [3.784, 4.21, 20.989], [7.284, 4.209, 20.998], [5.364, 4.36, 17.399], [2.04, 6.697, 22.763], [2.406, 7.684, 18.644], [0.281, 4.213, 21.002], [7.281, 2.736, 22.385], [3.603, 5.38, 17.666], [5.565, 0.293, 19.17], [9.031, 6.696, 22.77], [5.825, 9.725, 17.336], [0.36, 1.485, 18.622], [4.606, 2.925, 16.302], [7.546, 7.566, 14.147], [1.537, 5.273, 19.217], [2.035, 3.889, 22.81], [7.286, 1.484, 20.799], [4.94, 1.305, 15.196], [3.79, 6.738, 20.804], [0.274, 1.487, 20.804], [8.675, 6.328, 17.051], [5.534, 5.327, 21.286], [0.279, 9.458, 21.004], [7.285, 6.736, 20.808], [7.641, 1.558, 14.278], [3.78, 9.458, 20.998], [9.03, 3.887, 22.818], [9.288, 4.402, 17.692], [7.78, 5.897, 15.252], [3.783, 7.989, 22.391], [1.772, 1.768, 13.395], [0.281, 7.992, 22.398], [9.032, 5.328, 21.294], [2.02, 0.385, 19.159], [5.533, 1.444, 22.75], [7.282, 7.988, 22.394], [3.781, 1.483, 20.798], [9.007, 0.16, 19.041], [7.284, 9.456, 21.0], [5.533, 6.694, 22.764], [9.347, 2.108, 15.079], [0.28, 2.74, 22.388], [5.585, 5.644, 19.185], [5.533, 10.572, 21.281], [0.284, 6.739, 20.812], [9.03, 9.14, 22.822], [2.03, 10.576, 21.287], [5.529, 3.886, 22.811], [7.193, 6.815, 18.471], [4.172, 0.345, 17.027], [6.949, 0.941, 17.062], [9.054, 5.727, 19.242], [2.03, 1.448, 22.755], [9.03, 10.576, 21.288], [7.193, 1.961, 18.714], [2.035, 5.329, 21.288], [9.051, 4.07, 15.631], [9.028, 1.445, 22.761], [2.079, 2.741, 18.163], [5.3, 2.846, 18.856], [6.077, 8.545, 13.762], [0.361, 4.902, 14.934], [5.3, 2.506, 13.637], [9.211, 7.439, 13.291], [3.106, 1.141, 14.598], [8.81, 6.422, 11.896], [2.108, 4.472, 17.793], [3.998, 6.851, 18.83], [7.695, 8.853, 18.095], [0.166, 9.96, 13.743], [4.828, 7.368, 13.411], [0.669, 7.514, 12.328], [9.735, 9.042, 13.823], [10.265, 9.76, 11.033], [0.082, 0.73, 14.212], [5.726, 9.686, 15.173], [7.177, 1.59, 12.569], [8.926, 9.4, 18.428], [4.861, 4.905, 12.353], [10.046, 8.673, 18.288]]}, "run_times": ["melt and quench of 2 cells with the learned potential PET-MAD, 64 runs (164 atoms): 2,180 to 7,327 s each on 4 vCPUs (AMD EPYC, Intel Xeon).", "r²SCAN relaxation, 128 runs (164 atoms): 112 to 1,046 s each on 16 vCPUs (AMD EPYC, Intel Xeon).", "HSE06 single point, 4 runs (164 atoms): 366 to 703 s each on 16 vCPUs (AMD EPYC)."]}